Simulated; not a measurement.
{"formula": "YCoGa5", "space_group": "P4/mmm", "property": "plasma frequency and Fermi velocity", "method": {"name": "r²SCAN", "program": "The DFT code and BoltzTraP2 26.3.1", "known_error": "In our tests on 28 metals, its plasma frequencies missed the measured ones by 13% in the median and were mostly too high, most of all in the magnets Fe and FeSn, at 1.7 and 2.6 times the measured."}, "notes": ["BoltzTraP2 interpolated the bands from 1071 irreducible k-points. The sums over the Fermi surface are at 300 K, without spin–orbit coupling. The plasma frequency is Drude's, unscreened. All electrons are taken to have one mean free path λ, which isn't calculated. Correlations that make electrons heavier are left out."], "structure": {"cell": {"a": 4.186, "c": 6.762}, "sites": [["Y", "1a", 0, 0, 0], ["Co", "1b", 0, 0, 0.5], ["Ga", "1c", 0.5, 0.5, 0], ["Ga", "4i", 0, 0.5, 0.3123]], "relaxed_in": "r²SCAN", "starting_structure": "a calculated one from the Materials Project"}, "values": {"plasma_frequency_eV": 4.79, "rms_fermi_velocity_1e5_m_per_s": 7.57, "resistivity_times_mean_free_path_1e-16_ohm_m2": 16.7, "lowest_plasma_frequency_eV": 3.65, "highest_plasma_frequency_eV": 5.27, "resistivity_times_mean_free_path_along_best_axis_1e-16_ohm_m2": 14.0, "resistivity_times_mean_free_path_along_worst_axis_1e-16_ohm_m2": 27.6}, "ground_state": {"method": "r²SCAN", "program": "dft", "energy_above_hull_meV_per_atom": 0, "magnetic_order": "none"}, "notes_on_the_results": {"notes": ["The plasma frequency is 5.27 eV in the ab plane and 3.65 along c, with a root mean square of 4.79.", "The resistivity times λ is 14.0 × 10⁻¹⁶ Ω m² in the ab plane and 27.6 along c, with a harmonic mean of 16.7."]}, "run_times": {"this_property": ["r²SCAN single point with band energies, 2 runs (7 atoms, 384 k-points): 7 s (bands at 75 k-points) and 9 s (bands at 168 k-points) on 4 vCPUs (AMD EPYC).", "r²SCAN single point with band energies, 5 runs (7 atoms, 384 k-points): from 5 s (bands at 320 k-points) to 23 s (bands at 1,071 k-points) on 16 vCPUs, summing to 57 s.", "BoltzTraP2, band interpolation and Boltzmann transport, 4 runs (7 atoms, 5 bands): from 5 s (75 irreducible k-points) to 10 s (1,071 irreducible k-points) on 4 vCPUs (AMD EPYC), summing to 27 s.", "Together these used 18 vCPU-minutes."]}}